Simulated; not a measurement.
{"formula": "YAl3C3", "space_group": "P6_3/mmc", "property": "vacancy", "of": {"defect": "Al vacancy", "charge": 0}, "method": {"name": "r²SCAN supercell, relaxed in a fixed cell", "program": "dft", "known_error": "In 25 pure metals the vacancy's energy was 0.3 eV from the measured one on average and up to 1.1 eV off, and five vacancies other than O's in compounds with a gap were 0.2 to 1.1 eV too low; no alloy or metallic compound was checked, and of magnetic compounds only two oxides, whose O vacancies were 0.3 and 0.9 eV too high."}, "notes": ["Only the neutral defect was calculated, though in a crystal with a gap a charged one may cost less.", "An element's sites are numbered in the order in which the structure lists them.", "The remaining notes are on the crystal's structure and ground state.", "In an intermetallic compound, boride, carbide or silicide of a transition metal, the gap in r²SCAN can be too wide as well as too narrow."], "values": {"formation_energy_with_its_atom_put_in_its_element_eV": null, "element_as": null, "change_of_net_moment_muB": null}, "structure": {"cell": {"a": 3.421, "c": 17.275}, "sites": [["Y", "2a", 0, 0, 0], ["Al", "2c", "1/3", "2/3", 0.25], ["Al", "4f", "1/3", "2/3", 0.6342], ["C", "2d", "1/3", "2/3", 0.75], ["C", "4f", "1/3", "2/3", 0.0935]], "relaxed_in": "r²SCAN", "starting_structure": "a calculated one from the Materials Project"}, "ground_state": {"method": "r²SCAN", "program": "dft", "energy_above_hull_meV_per_atom": 0, "magnetic_order": "none"}, "notes_on_the_results": {"notes": ["Its energy isn't settled. The electrons or holes that it frees crowd the bands of so small a supercell, which can make its energy far too high. In a supercell of 126 atoms that repeats every 10.3 Å, the calculation gave 4.64 eV for the vacancy on Al2, against fcc Al (space group Fm-3m). That is after 0.81 eV was taken off, by an estimate, for electrons or holes that crowd the bands. The vacancy is set against the supercell relaxed without it, which lies 0.09 eV under the undistorted crystal. A lone vacancy's energy in this crystal may be very different, so nothing here counts as a value. A learned potential (PET-OMat) gave DFT its first guess."]}, "run_times": {"this_property": ["The learned potential PET-OMat, relaxations of a supercell with a vacancy (125 atoms, 2 defect positions): 1.9 min on 16 vCPUs (Intel Xeon).", "r²SCAN relaxation in a fixed cell, 7 runs (18 k-points): from 65 s (125 atoms, 5 steps) to 2.5 min (125 atoms, spin-polarised, 5 steps) on 16 vCPUs (AMD EPYC), summing to 12 min.", "r²SCAN single point, 10 runs: from 47 s (125 atoms, 18 k-points) to 1.8 min (125 atoms, 18 k-points, spin-polarised) on 16 vCPUs (AMD EPYC), summing to 13 min.", "r²SCAN single point, 2 runs (14 atoms): 6 s (162 k-points) and 9 s (432 k-points) on 4 vCPUs (AMD EPYC).", "Together these used 7.3 vCPU-hours.", "Its runs, timed or not, include those on the perfect crystal, but not any shared ones behind its element's energy."]}}